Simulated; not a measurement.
{"reaction": "[Au(H₂O)₄]³⁺ + C₁₀H₁₂N₂O₈⁴⁻ ⇌ [Au(C₁₀H₁₃N₂O₈)(OH)]⁻ + 3 H₂O", "what": "Binding of C₁₀H₁₂N₂O₈⁴⁻, to give Au(III) with 1 × ethylenediaminetetraacetate, at a net charge of −1", "ligand": {"name": "ethylenediaminetetraacetate", "as_a_neutral_molecule": "C₁₀H₁₆N₂O₈", "SMILES_without_its_movable_protons,_and_with_its_donors_numbered": "[O-:3]C(=[O:7])C[N:1](CC([O-:4])=[O:8])CC[N:2](CC([O-:5])=[O:9])CC([O-:6])=[O:10]"}, "about": "An equilibrium in water at 25 °C and infinite dilution, of the sort that decides what wet etches, cleans and polishes dissolve and keep in solution. A complex here has one central atom, and is given in its lowest form found, with whatever number of bound waters that has. Ions and ligands are crossed to fill series, so many of these species would really precipitate, polymerise or react further, or form too slowly to be seen, and none of that is considered.", "series": ["Binding of C₁₀H₁₂N₂O₈⁴⁻, to give M(III) with 1 × ethylenediaminetetraacetate, at a net charge of −1", "Binding of L, with a charge of −4, to give Au(III) with 1 × L, at a net charge of −1", "Binding of C₁₀H₁₂N₂O₈⁴⁻, to give Au(III) with n × ethylenediaminetetraacetate, at a net charge of +3 − 4n"], "method": {"solvent": "There are two models of the water, both inside a continuum. The fuller one gives each solute 12 explicit outer waters, beyond any that are bound to its centre. The other has no outer waters. The continuum has no hydrogen bonds, and hydrates small or highly charged ions too weakly, so without outer waters a reaction that neutralises charge is often too favourable by many powers of ten.", "structures": "The learned potential OrbMol-v2, with a cheap continuum and corrections from DFT, searched the number of bound waters, the donors, the protons' places, the shape and the conformation. The lowest forms were then relaxed in B3LYP-D4 by PySCF, in C-PCM water with SMD's radii, with def2-SVP on H to F, def2-TZVP on heavier atoms (less the main groups' f functions), and diffuse functions on N, chalcogens and halogens. They were ranked by their free energy in ωB97M-V, the main method, less 8 kJ/mol for each bound water, which is our estimate of its gain from outer waters. The lowest was given outer waters, as were any close second and any likely form with one or two more bound waters, which may last only among outer ones. The lowest of those was then taken, by that method and the potential's vibrations, or by DFT's own where those were in doubt. It's used in every method. The model with no outer waters uses the form from which that cluster was begun, which needn't be its own lowest. Except under its clusters, a species is described below as it is with no outer waters.", "outer_waters": "The learned potential searched about 250 arrangements of the outer waters on that form, and B3LYP-D4 relaxed the whole of the likeliest cluster in which the solute keeps its protons and ligands. Its vibrations are from one-sided differences of DFT's forces, less the potential's estimate of their anharmonic error. A solute X has the chemical potential of X(H₂O)₁₂, less that of (H₂O)₁₂ at a twelfth of the liquid's concentration. One minimum so stands for the liquid's many arrangements. Bound waters may come off as it relaxes, which leaves more than 12 outer ones, and those further ones are subtracted at water's own chemical potential. The solute's conformation isn't searched again among the waters, so it may keep an inner hydrogen bond that they would really open. A free ligand, or an ion with only water's ligands, usually has the mean of two or three independent searches. Any CCSD(T) value with outer waters is ωB97M-V's, plus what CCSD(T) changes in the reaction without them, in which each proton is for this counted as H₃O⁺ less H₂O. There is none if a species has another form among the waters.", "free_energies": "All methods share the terms for nuclear motion: a rigid rotor with B3LYP-D4's unscaled harmonic vibrations, from differences of its forces, with Grimme's free-rotor entropy for modes under about 100 cm⁻¹. Small imaginary wavenumbers, which waters' nearly free turns often give, count as real. The terms include the spin's multiplicity and the symmetry number, which for a complex and its clusters is that of its donors on the nearest ideal polyhedron, halved if it's chiral and its ligand isn't. A linear complex has the whole molecule's, if that is larger. Other forms, conformers and orbital degeneracy aren't counted. Solutes are at 1 mol/L, and water is the pure liquid.", "stand_ins": "So it searched again, with a closed-shell element standing in for the centre, for the forms and outer waters of [Au(C₁₀H₁₃N₂O₈)(OH)]⁻. DFT relaxed both results with the real element, and the second was taken if it was clearly lower or a new form.", "energies": "Final energies are single points by PySCF, in the def2-TZVPD basis with density fitting, in SMD's continuum of water at 25 °C, with SMD18's radii for Br and I and at least 2 Å for each metal. Elements past Kr have def2's scalar-relativistic core potentials, and there is no other relativity, no spin–orbit coupling and no counterpoise correction. The second continuum is C-PCM, with 1.2 times the van der Waals radii (1.32 Å for H, and at least 2.4 Å for metals) and no surface tensions. The values in a vacuum are on the same structures. There most ions with two or more negative charges don't bind their last electrons, which only the basis holds in.", "water": "With outer waters, a water molecule's chemical potential is the step from (H₂O)₁₂ to (H₂O)₁₃, by the means of about 16 searches of each. Without them, it's that of one molecule in the continuum, at 55.34 mol/L.", "properties": "Charges, spins and Wiberg's bond orders are of ωB97M-V's orbitals in SMD, in intrinsic atomic orbitals that are built on the free atoms' Hartree–Fock orbitals. The frontier levels are that calculation's too, where the lowest empty one is often a diffuse state, and the dipole is about the centre of mass.", "tests": "Of 464 species that were searched again with twice the starts, 13 came out over 14 kJ/mol lower with outer waters, which is 2.5 powers of ten in a constant, and 13 as much higher. The largest fall was 25 kJ/mol. Of 925 searches of outer waters on ions that had several, 1 ended over 25 kJ/mol above their middle one, or the lower of two. Such a stray is left out, but wouldn't be noticed in a complex with a ligand, which nearly always has only one. In 189 reactions with no outer waters, ωB97M-V/def2-QZVPPD was 2.9 kJ/mol from the main method on average (4.2% of their free energies' mean size). In 189 reactions with no outer waters, ωB97M-V by Psi4 was 0.9 kJ/mol from the main method on average (1.3% of their free energies' mean size).", "runs": "The runs below include those on rival forms, whose warnings needn't apply to the forms that are used."}, "results": [{"model": "with 12 outer waters", "equation": "[Au(H₂O)₄]³⁺ + C₁₀H₁₂N₂O₈⁴⁻ ⇌ [Au(C₁₀H₁₃N₂O₈)(OH)]⁻ + 3 H₂O", "known_error": "Against 553 binding constants that were measured, or follow from measured constants, ωB97M-V's values with 12 outer waters were 2.5 powers of ten off on average (50% of their mean size), with a mean error of +1.8. The other methods' average misses were: PBE0-D3(BJ) 3.3, r²SCAN-D4 2.9, CCSD(T) 2.5 (on 131). Between like-charged cases that differ only in the ion or the ligand, the 2741 changes were off by 67% of their measured mean size, and 92% of the 1754 of a power of ten or more had the right sign. Within one oxidation state, the 2708 changes were off by 67% of their measured mean size, and 92% of the 1736 of a power of ten or more had the right sign. The check of ωB97M-V, whose marks were 2 powers of ten, 50% and 85%, was missed. For the 80 with a ligand that we class, like this one, as binding by three or more donors, the mean error was +6.2, with a standard deviation of 4.0. For the 6 with this case's charges, the mean error was +11.4, with a standard deviation of 2.8. For the 21 with this ligand, the mean error was +11.7, with a standard deviation of 2.4. Too few have this ion to give an error for those.", "scatter": "Independent searches of one solute's outer waters scatter by about 6 kJ/mol, which here is a standard deviation of about 1.3 in the value.", "log₁₀ K of binding": {"ωB97M-V": 42.4, "PBE0-D3(BJ)": 41.6, "r²SCAN-D4": 42.9}, "agreement": "The 3 methods agree in sign, and span 1.3, or 3% of ωB97M-V's value. They share the structures and the model of the water, whose errors aren't in that spread."}, {"model": "with no outer waters", "equation": "[Au(H₂O)₄]³⁺ + C₁₀H₁₂N₂O₈⁴⁻ ⇌ [Au(C₁₀H₁₃N₂O₈)(OH)]⁻ + 3 H₂O", "known_error": "Against 553 binding constants that were measured, or follow from measured constants, ωB97M-V's values with no outer waters were 9.3 powers of ten off on average (185% of their mean size), with a mean error of +9.3. The other methods' average misses were: PBE0-D3(BJ) 10.0, r²SCAN-D4 10.1, LC-ωPBE-D3(BJ) 10.4, CCSD(T) 9.1 (on 188). Between like-charged cases that differ only in the ion or the ligand, the 2741 changes were off by 121% of their measured mean size, and 93% of the 1754 of a power of ten or more had the right sign. Within one oxidation state, the 2708 changes were off by 120% of their measured mean size, and 93% of the 1736 of a power of ten or more had the right sign. The check of ωB97M-V, whose marks were 2 powers of ten, 50% and 85%, was missed. For the 80 with a ligand that we class, like this one, as binding by three or more donors, the mean error was +16.8, with a standard deviation of 9.9. For the 6 with this case's charges, the mean error was +37.6, with a standard deviation of 11.6. For the 21 with this ligand, the mean error was +27.0, with a standard deviation of 9.8. Too few have this ion to give an error for those.", "log₁₀ K of binding": {"ωB97M-V": 82.0, "PBE0-D3(BJ)": 85.0, "r²SCAN-D4": 86.5, "LC-ωPBE-D3(BJ)": 84.3}, "agreement": "The 4 methods agree in sign, and span 4.5, or 5% of ωB97M-V's value. They share the structures and the model of the water, whose errors aren't in that spread.", "in_another_continuum": {"ωB97M-V in C-PCM": 117.1}}], "free_energy's_parts_kJ_per_mol": {"ωB97M-V energy in a vacuum": -4547.0, "ωB97M-V SMD solvation": 4113.3, "B3LYP-D4 nuclear motion, with spin and symmetry": -34.3, "total with no outer waters": -468.0, "ωB97M-V change to the model with outer waters": 226.1, "total with 12 outer waters": -241.9}, "species": [{"species": "[Au(H₂O)₄]³⁺", "spin": "singlet", "spins_tried": ["singlet"], "coordination_number": 4, "shape": "square planar", "bonds_to_the_centre": [{"donor": "H₂O", "B3LYP-D4_lengths_Å": [2.005, 2.006, 2.009, 2.01], "ωB97M-V_bond_orders": [0.42, 0.42, 0.41, 0.41]}], "ωB97M-V_charges_e": {"Au": 1.64, "H₂O, on average": 0.34}, "most_positive_proton": {"on": "O", "ωB97M-V_charge_e": 0.486, "B3LYP-D4_bond_length_Å": 0.983}, "ωB97M-V_levels_eV": {"highest filled": -14.018, "lowest empty": -3.319}, "ωB97M-V_dipole_D": 3.9, "ωB97M-V_SMD_solvation_energy_kJ_per_mol": -2178.4, "B3LYP-D4_zero_point_energy_kJ_per_mol": 276.8, "B3LYP-D4_symmetric_stretch_of_the_bonds_to_the_centre_cm⁻¹": 516, "symmetry_number": 8, "searched": {"relaxations by the learned potential": 264, "constitutions ranked by DFT": 4, "forms that DFT began to relax": 7}, "its_clusters_with_outer_waters": [{"hydrogen_bonds_given_to_the_outer_waters": 8, "hydrogen_bonds_taken_from_them": 1, "ωB97M-V_charge_on_them_e": 1.13, "B3LYP-D4_bonds_to_the_centre_Å": {"H₂O": [1.992, 2.002, 2.002, 2.007]}, "ωB97M-V_chemical_potential_less_that_with_no_outer_waters_kJ_per_mol": -177.4}, {"hydrogen_bonds_given_to_the_outer_waters": 8, "hydrogen_bonds_taken_from_them": 0, "ωB97M-V_charge_on_them_e": 1.13, "B3LYP-D4_bonds_to_the_centre_Å": {"H₂O": [1.994, 1.999, 1.999, 2.001]}, "ωB97M-V_chemical_potential_less_that_with_no_outer_waters_kJ_per_mol": -181.1}, {"hydrogen_bonds_given_to_the_outer_waters": 8, "hydrogen_bonds_taken_from_them": 1, "ωB97M-V_charge_on_them_e": 1.11, "B3LYP-D4_bonds_to_the_centre_Å": {"H₂O": [1.993, 2.0, 2.009, 2.01]}, "ωB97M-V_chemical_potential_less_that_with_no_outer_waters_kJ_per_mol": -176.1}]}, {"species": "C₁₀H₁₂N₂O₈⁴⁻", "spin": "singlet", "ωB97M-V_most_negative_donor's_charge_e": -0.8, "ωB97M-V_levels_eV": {"highest filled": -7.867, "lowest empty": 1.064}, "ωB97M-V_dipole_D": 9.21, "ωB97M-V_SMD_solvation_energy_kJ_per_mol": -2376.1, "B3LYP-D4_zero_point_energy_kJ_per_mol": 605.6, "symmetry_number": 1, "searched": {"relaxations by the learned potential": 352, "constitutions ranked by DFT": 1, "forms that DFT began to relax": 5}, "its_clusters_with_outer_waters": [{"hydrogen_bonds_given_to_the_outer_waters": 0, "hydrogen_bonds_taken_from_them": 13, "ωB97M-V_charge_on_them_e": -1.1, "ωB97M-V_chemical_potential_less_that_with_no_outer_waters_kJ_per_mol": -44.9}, {"hydrogen_bonds_given_to_the_outer_waters": 0, "hydrogen_bonds_taken_from_them": 13, "ωB97M-V_charge_on_them_e": -1.1, "ωB97M-V_chemical_potential_less_that_with_no_outer_waters_kJ_per_mol": -43.7}, {"hydrogen_bonds_given_to_the_outer_waters": 0, "hydrogen_bonds_taken_from_them": 13, "ωB97M-V_charge_on_them_e": -1.13, "ωB97M-V_chemical_potential_less_that_with_no_outer_waters_kJ_per_mol": -47.0}]}, {"species": "[Au(C₁₀H₁₃N₂O₈)(OH)]⁻", "spin": "singlet", "spins_tried": ["singlet"], "coordination_number": 5, "shape": "distorted square pyramidal", "opposite_each_other": ["OH and amine N of C₁₀H₁₃N₂O₈", "carboxyl O of C₁₀H₁₃N₂O₈ and carboxyl O of C₁₀H₁₃N₂O₈"], "bonds_to_the_centre": [{"donor": "carboxyl O of C₁₀H₁₃N₂O₈", "B3LYP-D4_lengths_Å": [2.008, 2.035], "ωB97M-V_bond_orders": [0.41, 0.38]}, {"donor": "amine N of C₁₀H₁₃N₂O₈", "B3LYP-D4_lengths_Å": [2.084, 2.669], "ωB97M-V_bond_orders": [0.4, "under 0.03"]}, {"donor": "OH", "B3LYP-D4_lengths_Å": [2.001], "ωB97M-V_bond_orders": [0.44]}], "ωB97M-V_charges_e": {"Au": 1.44, "C₁₀H₁₃N₂O₈": -1.98, "OH": -0.46}, "the_ligands'_movable_protons_are_on": {"carboxyl O": 1}, "most_positive_proton": {"on": "O", "ωB97M-V_charge_e": 0.405, "B3LYP-D4_bond_length_Å": 0.972}, "ωB97M-V_levels_eV": {"highest filled": -8.951, "lowest empty": -1.024}, "ωB97M-V_dipole_D": 15.59, "ωB97M-V_SMD_solvation_energy_kJ_per_mol": -348.8, "B3LYP-D4_zero_point_energy_kJ_per_mol": 690.5, "symmetry_number": 0.5, "searched": {"relaxations by the learned potential": 648, "constitutions ranked by DFT": 53, "forms that DFT began to relax": 18}, "other_forms": [{"form": "[Au(C₁₀H₁₂N₂O₈)]⁻", "spin": "singlet", "shape": "square planar", "donors": {"amine N of C₁₀H₁₂N₂O₈": 2, "carboxyl O of C₁₀H₁₂N₂O₈": 2}, "free_energy_above_it_with_no_outer_waters_kJ_per_mol": {"ωB97M-V": -11.1, "PBE0-D3(BJ)": -7.6, "r²SCAN-D4": -7.5, "LC-ωPBE-D3(BJ)": -10.8}}, {"form": "[Au(C₁₀H₁₃N₂O₈)(OH)]⁻", "spin": "singlet", "shape": "square planar", "donors": {"amine N of C₁₀H₁₃N₂O₈": 2, "carboxyl O of C₁₀H₁₃N₂O₈": 1, "OH": 1}, "the_ligands'_movable_protons_are_on": {"carboxyl O": 1}, "free_energy_above_it_with_no_outer_waters_kJ_per_mol": {"ωB97M-V": 6.3, "PBE0-D3(BJ)": 5.3, "r²SCAN-D4": 6.5, "LC-ωPBE-D3(BJ)": 6.8}}], "B3LYP-D4_harmonic_wavenumbers_cm⁻¹": "30 45 66 71 73 81 93 115 124 146 164 176 185 217 235 239 242 251 274 295 328 341 360 369 394 405 408 448 460 520 545 549 567 576 581 598 624 654 698 711 743 774 836 853 902 920 928 935 964 967 972 988 1000 1008 1014 1043 1066 1073 1127 1157 1189 1217 1267 1275 1282 1298 1299 1317 1325 1332 1347 1349 1374 1378 1392 1394 1402 1415 1427 1438 1444 1450 1453 1473 1610 1669 1709 1716 2836 3007 3019 3032 3074 3078 3081 3098 3100 3119 3143 3162 3164 3757", "B3LYP-D4_atoms_Å": "Au 0.000 0.000 0.000; O 1.816 -0.636 -0.574; C 2.762 0.277 -0.528; O 3.909 0.025 -0.863; C 2.362 1.631 0.028; N 0.891 1.882 -0.093; C 0.430 2.836 0.954; C 0.449 2.316 2.404; O 0.807 1.134 2.630; O 0.081 3.164 3.257; C 0.599 2.418 -1.478; C -0.871 2.392 -1.872; N -1.423 1.032 -2.008; C -1.244 0.508 -3.351; C -1.558 -0.960 -3.624; O -1.839 -1.288 -4.771; O -1.490 -1.888 -2.693; C -2.769 0.918 -1.476; C -2.832 0.935 0.050; O -1.778 0.637 0.758; O -3.894 1.213 0.609; H 2.917 2.439 -0.467; H 2.632 1.620 1.092; H 1.068 3.731 0.886; H -0.596 3.139 0.719; H 0.977 3.450 -1.507; H 1.192 1.823 -2.185; H -1.471 2.947 -1.139; H -0.962 2.950 -2.821; H -0.183 0.622 -3.633; H -1.829 1.079 -4.097; H -3.214 -0.043 -1.777; H -3.449 1.711 -1.840; O -0.844 -1.804 -0.191; H -1.224 -1.678 -1.733; H -0.140 -2.471 -0.125", "forms_compared_with_outer_waters": {"about": "Each is from its own search, and as DFT left it. Their free energies are by ωB97M-V and the learned potential's vibrations, and are unsure by about 10 kJ/mol. ", "forms": [{"form": "[Au(C₁₀H₁₃N₂O₈)(OH)]⁻", "spin": "singlet", "shape": "square planar", "donors": {"carboxyl O of C₁₀H₁₃N₂O₈": 2, "amine N of C₁₀H₁₃N₂O₈": 1, "OH": 1}, "the_ligands'_movable_protons_are_on": {"carboxyl O": 1}, "free_energy_kJ_per_mol": 0}, {"form": "[Au(C₁₀H₁₂N₂O₈)]⁻", "spin": "singlet", "shape": "square planar", "donors": {"amine N of C₁₀H₁₂N₂O₈": 2, "carboxyl O of C₁₀H₁₂N₂O₈": 2}, "free_energy_kJ_per_mol": 33}]}, "its_clusters_with_outer_waters": [{"its_form_in_this_cluster": {"form": "[Au(C₁₀H₁₃N₂O₈)(OH)]⁻", "spin": "singlet", "shape": "square planar", "donors": {"carboxyl O of C₁₀H₁₃N₂O₈": 2, "amine N of C₁₀H₁₃N₂O₈": 1, "OH": 1}, "the_ligands'_movable_protons_are_on": {"carboxyl O": 1}}, "hydrogen_bonds_given_to_the_outer_waters": 1, "hydrogen_bonds_taken_from_them": 9, "ωB97M-V_charge_on_them_e": -0.42, "B3LYP-D4_bonds_to_the_centre_Å": {"carboxyl O of C₁₀H₁₃N₂O₈": [1.992, 2.032], "amine N of C₁₀H₁₃N₂O₈": [2.088], "OH": [1.994]}, "ωB97M-V_chemical_potential_less_that_with_no_outer_waters_kJ_per_mol": -24.4}], "the_first_cluster's_B3LYP-D4_atoms_Å": "Au 0.000 0.000 0.000; O 1.769 -0.786 -0.472; C 2.786 0.037 -0.405; O 3.919 -0.346 -0.672; C 2.486 1.442 0.079; N 1.044 1.804 -0.124; C 0.590 2.816 0.874; C 0.348 2.265 2.286; O 0.896 1.186 2.613; O -0.395 2.974 3.020; C 0.865 2.316 -1.536; C -0.580 2.419 -1.998; N -1.260 1.115 -2.116; C -1.118 0.550 -3.448; C -1.519 -0.903 -3.656; O -1.827 -1.289 -4.779; O -1.497 -1.778 -2.678; C -2.622 1.153 -1.617; C -2.718 1.214 -0.098; O -1.749 0.800 0.656; O -3.754 1.656 0.418; H 3.126 2.180 -0.421; H 2.701 1.454 1.155; H 1.354 3.608 0.926; H -0.339 3.268 0.515; H 1.344 3.306 -1.580; H 1.426 1.640 -2.195; H -1.155 3.058 -1.316; H -0.572 2.947 -2.968; H -0.054 0.589 -3.736; H -1.673 1.132 -4.208; H -3.157 0.234 -1.902; H -3.209 2.000 -2.016; O -0.939 -1.756 -0.094; H -1.265 -1.502 -1.747; H -0.275 -2.478 -0.282; O -2.714 4.065 1.915; H -3.132 3.301 1.483; H -1.874 3.706 2.281; O -1.520 -2.415 2.587; H -1.291 -2.157 1.667; H -1.111 -1.725 3.167; O -2.581 -4.082 -4.332; H -3.195 -3.994 -3.564; H -2.353 -3.160 -4.569; O -4.314 0.836 2.968; H -5.174 1.210 3.211; H -4.122 1.184 2.063; O -0.287 -4.973 -3.063; H 0.387 -5.047 -3.755; H -1.095 -4.641 -3.530; O 0.712 -3.796 -0.739; H 0.372 -4.172 -1.585; H 1.652 -3.568 -0.909; O -3.713 -2.017 -0.273; H -2.740 -1.915 -0.203; H -4.019 -2.017 0.664; O -0.437 -0.531 4.266; H 0.125 0.053 3.701; H -1.159 0.086 4.529; O -4.261 -3.946 -2.123; H -4.083 -3.257 -1.431; H -5.188 -3.815 -2.372; O 3.483 -3.238 -1.099; H 3.681 -2.282 -1.019; H 3.837 -3.494 -1.964; O -2.212 1.578 4.649; H -2.965 1.368 4.050; H -1.586 2.104 4.103; O -4.220 -1.928 2.461; H -4.312 -0.973 2.674; H -3.257 -2.116 2.595"}], "run_times": ["a search by a learned potential (OrbMol-v2, with a cheap continuum), with single points by B3LYP-D4 in C-PCM water in PySCF, 2 runs (3 to 13 atoms): 18 to 87 s each on 8 vCPUs (AMD EPYC, Intel Xeon).", "relaxation of the likeliest forms by B3LYP-D4 in C-PCM water, in PySCF, 2 runs (3 to 13 atoms): 17 to 356 s each on 4 vCPUs (AMD EPYC).", "a search by a learned potential (OrbMol-v2, with a cheap continuum), with single points and forces by B3LYP-D4 in C-PCM water in PySCF (16 atoms): 75 s on 8 vCPUs (Intel Xeon).", "relaxation of the likeliest forms by B3LYP-D4 in C-PCM water, in PySCF (16 atoms): 182 s on 8 vCPUs (AMD EPYC).", "vibrations by B3LYP-D4 in C-PCM water, in PySCF, 2 runs (3 to 13 atoms): 5 to 308 s each on 4 vCPUs (AMD EPYC).", "def2-TZVPD single points in PySCF, in four functionals in SMD water, and in ωB97M-V also in C-PCM and a vacuum, 4 runs (3 to 13 atoms): 11 to 223 s each on 4 vCPUs (AMD EPYC).", "a search of outer waters by a learned potential (OrbMol-v2, with a cheap continuum), 8 runs (49 to 72 atoms): 633 to 1,637 s each on 32 vCPUs (AMD EPYC, Intel Xeon).", "relaxation with outer waters by B3LYP-D4 in C-PCM water, in PySCF, 3 runs (49 atoms): 842 to 935 s each on 16 vCPUs (AMD EPYC).", "vibrations with outer waters by B3LYP-D4 in C-PCM water, in PySCF, 27 runs (49 to 72 atoms): 932 to 5,223 s each on 32 vCPUs (AMD EPYC, Intel Xeon).", "def2-TZVPD single points in PySCF, in three functionals in SMD water, 3 runs (49 atoms): 1,014 to 1,181 s each on 16 vCPUs (AMD EPYC).", "a search by a learned potential (OrbMol-v2, with a cheap continuum), with single points by B3LYP-D4 in C-PCM water in PySCF (32 atoms): 749 s on 16 vCPUs (AMD EPYC).", "relaxation of the likeliest forms by B3LYP-D4 in C-PCM water, in PySCF, 3 runs (32 to 39 atoms): 1,535 to 3,419 s each on 16 vCPUs (AMD EPYC).", "def2-TZVPD single points in PySCF, in four functionals in SMD water, and in ωB97M-V also in C-PCM and a vacuum, 4 runs (32 atoms): 1,135 to 1,642 s each on 8 vCPUs (AMD EPYC).", "vibrations by B3LYP-D4 in C-PCM water, in PySCF, 4 runs (32 to 36 atoms): 958 to 2,130 s each on 32 vCPUs (AMD EPYC, Intel Xeon).", "relaxation with outer waters by B3LYP-D4 in C-PCM water, in PySCF, 7 runs (68 to 72 atoms): 1,056 to 2,462 s each on 32 vCPUs (AMD EPYC, Intel Xeon).", "def2-TZVPD single points in PySCF, in three functionals in SMD water, 5 runs (68 to 72 atoms): 1,332 to 2,184 s each on 60 vCPUs (Intel Xeon).", "a search by a learned potential (OrbMol-v2, with a cheap continuum), with single points and forces by B3LYP-D4 in C-PCM water in PySCF (42 atoms): 2,897 s on 16 vCPUs (AMD EPYC).", "a search by a learned potential (OrbMol-v2, with a cheap continuum and a closed-shell stand-in for the centre), with single points and forces by B3LYP-D4 in C-PCM water in PySCF (42 atoms): 4,494 s on 16 vCPUs (Intel Xeon).", "def2-TZVPD single points in PySCF, in four functionals in SMD water, and in ωB97M-V also in C-PCM and a vacuum, 5 runs (33 to 36 atoms): 975 to 2,041 s each on 16 vCPUs (AMD EPYC, Intel Xeon).", "a search of outer waters by a learned potential (OrbMol-v2, with a cheap continuum), with a closed-shell stand-in for the centre, 2 runs (69 to 72 atoms): 1,415 to 2,078 s each on 32 vCPUs (AMD EPYC, Intel Xeon)."]}